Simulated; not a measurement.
{"title": "Ordered monolayers of R–OH (R = dodecyl) on bare monoclinic WO₃(001)", "method": "Plane-wave PAW DFT in VASP 6.6.1, at 0 K with no vibrations. rev-vdW-DF2 relaxed the structures, and r²SCAN+rVV10, optB88-vdW and BEEF-vdW are single points on those. The three vdW-DFs use VASP's recommended PAW datasets at 500 eV, and r²SCAN+rVV10 harder ones at 600 eV. The single points have real-space projectors, a dipole correction and on a metal a finer mesh of k-points than the relaxations. Smearing is Gaussian, of 0.15 eV on a metal and otherwise 0.03, and energies are extrapolated to none. At each density, rigid molecules with extended chains were packed from random starts, the learned potential PET-MAD-S with D3 relaxed and varied the best of those, and DFT relaxed the lowest few. The free molecule is the lowest of up to four conformers, with its chain extended. A second search on the potential began from the lowest arrangements of the heads and their protons that it had found with ethyl tails.", "known_errors": "This kind of calculation missed our marks against measured monolayers, each of which was compared at its measured density, or else at the one with the lowest energy per molecule. For 33 layers the change of work function was off by 0.5 to 0.6 eV (69 to 87%, by the functional), mostly too negative, which is about as poor as guessing one value. Only 8 of those were measured from a clean face, and there rev-vdW-DF2 was off by 0.4 eV (56%). The tilts of 22 were off by 23° (109%), mostly too large. The thicknesses of 13 were off by 18%, and the densities of 18 by 19%, both mostly too small. The energies are unchecked. A second, harder search of 55 random layers found a packing over 0.1 eV lower for 3 of them, by up to 0.3 eV (16%). It moved their changes of work function, which depend strongly on the packing, by about 0.14 eV (12%) on average, and by up to 1.6 eV. Finer k-points moved 16 layers' energies by at most 0.02 eV (0.3% on average). The layer is a perfect crystal with at most three molecules in its cell, on a flat face. So small a cell can space the heads unevenly, which overstates a layer's crowding. A real layer has disordered chains, domains and pinholes, and may rebuild the face, as thiolates do on Cu, Ag and Au by binding adatoms. The search started from the stated form of the head, with acidic protons free to move, so another form may be lower. No barrier to forming the layer, or to its falling apart, was calculated. The energies leave out the entropy that a gas loses on binding, and any solvent, so they don't by themselves say which density forms. ", "face": {"name": "bare monoclinic WO₃(001)", "made": "The slab was cut from the bulk crystal, with 4 layers of octahedra, of which the lowest 2 are held. Half of the outer W keep their upright O. Its back is bare and relaxed. It keeps the lattice constants of r²SCAN+rVV10, and was relaxed again in each layer's own cell.", "caveat": "The crystal's relaxed lattice is up to 2.5% from the measured one (Acta Cryst. B 25, 1420), and the slab's W planes lie 3 to 4% further apart than in that relaxed crystal."}, "molecule": {"formula": "C₁₂H₂₆O", "smiles": "OCCCCCCCCCCCC", "R": "dodecyl"}, "equation": "R–OH → RO* + H*", "notation": "* marks what is on the face, and a negative energy is downhill from the clean face and the gas. The H* is on one of the face's anions. A tilt is from the face's normal, and the thickness runs from the clean face's highest atom to each molecule's highest, both other than H, and is averaged over the cell's molecules. The change of work function is that of the vacuum level over the face, against that under the slab. It leaves out band bending.", "layers": [{"molecules_per_nm²": 3.69, "area_per_molecule_Å²": 27.1, "molecules_in_the_cell": 2, "k_points": "2×2", "energy_of_the_equation_per_molecule_eV": {"rev-vdW-DF2": -2.17, "r²SCAN+rVV10": -2.28, "optB88-vdW": -2.66, "BEEF-vdW": -1.59}, "energy_per_area_in_rev-vdW-DF2_eV_per_nm²": -8.0, "change_of_work_function_eV": {"rev-vdW-DF2": -1.99, "r²SCAN+rVV10": -2.0, "optB88-vdW": -2.0, "BEEF-vdW": -1.97}, "tilt_of_each_tail_degrees": [50, 50], "thickness_Å": 9.7, "gauche_bonds_within_the_cell's_tails": 0, "each_molecule's_bonds_to_the_face_Å": ["O–W 2.27", "O–W 2.27"], "packings_relaxed_with_the_potential": 433, "DFT's_other_packings_above_it_eV_per_molecule": [0.05, 0.05], "doubts": ["Some of these results are doubtful; see the notes after them."], "notes_on_the_results": {"doubts": ["Protons moved as it relaxed. In each cell the molecules have given none to the face, where by the equation they give 2. The values are of the relaxed structure."]}}, {"molecules_per_nm²": 1.84, "area_per_molecule_Å²": 54.2, "molecules_in_the_cell": 1, "k_points": "2×2", "energy_of_the_equation_per_molecule_eV": {"rev-vdW-DF2": -1.97, "r²SCAN+rVV10": -2.1, "optB88-vdW": -2.42, "BEEF-vdW": -1.49}, "energy_per_area_in_rev-vdW-DF2_eV_per_nm²": -3.6, "change_of_work_function_eV": {"rev-vdW-DF2": -1.1, "r²SCAN+rVV10": -1.1, "optB88-vdW": -1.11, "BEEF-vdW": -1.08}, "tilt_of_each_tail_degrees": [70], "thickness_Å": 5.5, "gauche_bonds_within_the_cell's_tails": 0, "each_molecule's_bonds_to_the_face_Å": ["O–W 2.31"], "packings_relaxed_with_the_potential": 220, "DFT's_other_packings_above_it_eV_per_molecule": [0.0, 0.0], "doubts": ["Some of these results are doubtful; see the notes after them."], "notes_on_the_results": {"doubts": ["Protons moved as it relaxed. In each cell the molecules have given none to the face, where by the equation they give 1. The values are of the relaxed structure."]}}], "between_the_densities": {"molecules_per_nm²_with_the_lowest_energy_per_molecule": {"rev-vdW-DF2": 3.69, "r²SCAN+rVV10": 3.69, "optB88-vdW": 3.69, "BEEF-vdW": 3.69}, "one_density_is_within_0.05_eV_of_the_lowest_in_every_method": true, "energy_of_each_added_molecule_eV": {"from 1.84 to 3.69 per nm²": {"rev-vdW-DF2": -2.4, "r²SCAN+rVV10": -2.5, "optB88-vdW": -2.9, "BEEF-vdW": -1.7}}, "note": "An added molecule's energy is a small difference between two layers, which magnifies their errors several times."}, "structure_of_one_layer": {"molecules_per_nm²": 3.69, "cell_Å": [[5.187, 5.208, 0.0], [-5.229, 5.208, 0.0], [0.0, 0.0, 54.0]], "atoms_Å": ["O -0.80 6.32 1.00 held", "O -1.10 1.44 1.01 held", "O 2.88 4.85 2.70 held", "O -2.56 7.49 2.78 held", "O -4.86 5.13 2.78 held", "W 4.05 6.33 2.66 held", "W -1.08 6.26 2.66 held", "O -2.29 4.81 2.75 held", "O 0.05 7.77 3.19 held", "W -3.74 3.76 3.41 held", "W 1.56 3.66 3.41 held", "O 0.37 5.11 3.17 held", "O 2.63 7.51 3.17 held", "O 0.11 2.53 3.24 held", "O 4.07 5.95 4.96 held", "O -1.42 6.23 4.98 held", "O 1.92 3.69 5.10 held", "O -3.69 4.07 5.10 held", "O 0.40 7.39 6.67 held", "O -2.21 2.54 6.73 held", "O 0.05 4.71 6.72 held", "W -1.01 6.20 6.66 held", "W -1.07 1.10 6.66 held", "O 0.46 2.13 6.73 held", "O 2.63 5.15 7.22 held", "W 1.60 3.62 7.29 held", "W -3.71 3.69 7.29 held", "O -0.02 9.96 7.22 held", "O -2.19 7.70 7.23 held", "O -2.53 5.11 7.28 held", "O -0.68 6.24 8.86 held", "O -0.98 1.37 8.87 held", "O 1.49 8.45 9.00", "O 1.19 3.57 9.01", "O 3.12 4.64 10.51", "O -2.56 7.25 10.64", "O -4.64 5.11 10.65", "W 4.21 6.14 10.59", "W -1.04 6.16 10.59", "O -2.04 4.59 10.60", "O 0.02 7.73 11.15", "W 1.59 8.74 11.16", "W 1.58 3.58 11.16", "O 0.55 5.14 11.11", "O 2.67 7.22 11.11", "O 0.10 2.47 11.23", "O 4.16 5.73 12.74", "O -1.35 6.04 12.76", "O 2.05 3.61 12.87", "O -3.48 3.91 12.89", "O 0.60 7.18 14.38", "O -1.97 2.40 14.58", "O 0.17 4.52 14.54", "W -0.89 6.08 14.47", "W 4.34 6.09 14.47", "O 0.68 1.93 14.41", "O 2.78 5.05 15.15", "W 1.75 3.50 15.05", "W 1.70 8.69 15.06", "O 0.13 9.75 14.95", "O -1.97 7.60 14.97", "O -2.37 4.99 15.20", "O 1.53 8.20 16.74", "O 1.29 3.23 16.72", "O -0.36 6.19 16.67", "C -0.84 5.32 17.74", "C -2.11 5.86 18.38", "C -1.88 6.95 19.42", "C -3.18 7.49 20.01", "C -2.98 8.43 21.20", "C -4.28 9.07 21.68", "C -4.08 10.04 22.84", "C -5.37 10.70 23.32", "C -5.15 11.68 24.48", "C -6.44 12.32 24.99", "C -6.22 13.28 26.16", "C -7.51 13.92 26.67", "H -0.02 5.20 18.47", "H -1.02 4.35 17.26", "H -2.63 5.00 18.86", "H -2.77 6.22 17.58", "H -1.31 7.79 18.96", "H -1.24 6.55 20.23", "H -3.74 8.01 19.21", "H -3.82 6.64 20.32", "H -2.25 9.22 20.94", "H -2.52 7.87 22.03", "H -5.00 8.29 21.97", "H -4.75 9.61 20.83", "H -3.61 9.50 23.69", "H -3.36 10.83 22.55", "H -5.85 11.24 22.48", "H -6.09 9.92 23.63", "H -4.44 12.46 24.17", "H -4.66 11.14 25.32", "H -7.16 11.53 25.29", "H -6.93 12.87 24.16", "H -5.72 12.74 26.98", "H -5.51 14.07 25.85", "H -8.02 14.48 25.86", "H -7.33 14.61 27.50", "H -8.22 13.15 27.02", "O 4.59 6.49 16.69", "C 4.38 5.48 17.72", "C 3.12 5.80 18.50", "C 3.30 6.98 19.47", "C 1.98 7.46 20.07", "C 2.18 8.48 21.20", "C 0.87 9.11 21.69", "C 1.08 10.09 22.84", "C -0.21 10.73 23.35", "C 0.02 11.70 24.51", "C -1.27 12.35 25.03", "C -1.03 13.32 26.18", "C -2.32 13.96 26.70", "H 5.28 5.46 18.37", "H 4.31 4.51 17.21", "H 2.81 4.90 19.05", "H 2.33 6.02 17.77", "H 3.78 7.82 18.94", "H 3.99 6.68 20.28", "H 1.36 7.91 19.27", "H 1.41 6.60 20.46", "H 2.86 9.29 20.86", "H 2.69 7.99 22.05", "H 0.18 8.31 22.01", "H 0.37 9.62 20.85", "H 1.58 9.57 23.68", "H 1.78 10.89 22.52", "H -0.71 11.26 22.52", "H -0.91 9.93 23.67", "H 0.72 12.49 24.19", "H 0.52 11.17 25.34", "H -1.97 11.56 25.35", "H -1.77 12.88 24.20", "H -0.52 12.79 27.00", "H -0.33 14.11 25.85", "H -2.84 14.50 25.89", "H -2.12 14.67 27.51", "H -3.01 13.19 27.08", "H 0.30 6.88 16.95", "H 0.12 1.94 16.90"]}, "run_times": ["rev-vdW-DF2 relaxation of a molecule in VASP, with the learned potential PET-MAD-S choosing the steps, 2 runs (39 atoms): 307 to 348 s each on 32 vCPUs (AMD EPYC).", "single points of a molecule in VASP, in rev-vdW-DF2, optB88-vdW, BEEF-vdW (39 atoms): 486 s on 32 vCPUs (AMD EPYC).", "single points of a molecule in VASP, in r²SCAN+rVV10 (39 atoms): 448 s on 32 vCPUs (AMD EPYC).", "search over packings with the learned potential PET-MAD-S and D3, 6 runs (82 to 142 atoms): 762 to 1,694 s each on 32 vCPUs (AMD EPYC, Intel Xeon).", "rev-vdW-DF2 relaxation in VASP, with the learned potential PET-MAD-S choosing the steps, 9 runs (64 to 142 atoms): 1,030 to 9,679 s each on 32 vCPUs (AMD EPYC, Intel Xeon).", "single points in VASP, in rev-vdW-DF2, optB88-vdW, BEEF-vdW, 3 runs (64 to 142 atoms): 714 to 1,204 s each on 32 vCPUs (AMD EPYC).", "single points in VASP, in r²SCAN+rVV10, 3 runs (64 to 142 atoms): 1,180 to 1,369 s each on 32 vCPUs (AMD EPYC, Intel Xeon).", "single points in VASP, in rev-vdW-DF2, with spin, 2 runs (103 to 142 atoms): 724 to 1,240 s each on 32 vCPUs (AMD EPYC, Intel Xeon).", "search over packings with the learned potential PET-MAD-S and D3, 6 runs (73 to 103 atoms): 398 to 753 s each on 16 vCPUs (AMD EPYC)."]}